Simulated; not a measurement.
{"fragment": "Pt(MeCp)", "formula": "PtC6H7", "abbreviations": {"MeCp": "methylcyclopentadienyl, C6H7"}, "face": "Pt(111)", "about": "Part of a network of reactions for the thermal atomic layer deposition of Pt on itself. The slab was cut from the crystal at rev-vdW-DF2's lattice (a = 3.954 Å), and is 6.8 Å thick, with its lowest 50% of atoms held. In rev-vdW-DF2's tests of this slab with Cl, CO and an adatom, a finer k-mesh than the energies' moved an energy of adsorption by up to 0.02 eV (1.5%), a wider cell (where the site was the same) by 0.03 eV (1.7%), and more held layers by 0.04 eV (2.7%), where the percentages are of those energies' mean size.", "method": "Plane-wave PAW DFT. rev-vdW-DF2 made the structures and vibrations, from starts that learned potentials proposed, and r²SCAN+rVV10, optB88-vdW and RPBE are single points on those structures. optB88-vdW is close kin to rev-vdW-DF2, so their agreement shows little, and RPBE has no dispersion, so it binds large fragments too weakly. A star marks what is adsorbed. Each fragment is alone in its cell on a clean face, where a film that grows is crowded and rough. Energies are electronic, with no zero-point energy unless they say so. The slab is Pt76, with its lowest 38 atoms held, in a cell of 1.29 nm² by 25 Å, with a dipole correction. Its k-mesh is 2×2 shifted for structures and 3×3 shifted for energies, which are extrapolated from a Gaussian smearing of 0.2 eV. Each energy had a search for lower electronic states. rev-vdW-DF2's also tested for a magnet, and the other methods have spin only where it found one. Free molecules and solids were relaxed in rev-vdW-DF2 too, in cells and meshes of their own, and each method has one cutoff for them and the slab. Atoms count as bonded within 1.22 times the sum of their covalent radii plus 0.1 Å, and hollows of different stacking aren't told apart. Wavenumbers are with the slab held still, so by the reduced mass the stretch of a bond to one of its atoms is too low, by up to about half where that atom is much the lighter.", "search": "The learned potential PET-MAD relaxed 112 starts, which were made by docking it at random sites. It then tried 96 changes to the lowest. Another learned potential relaxed 144 more starts. DFT relaxed 5 of the proposed structures.", "known_errors": ["Against 9 binding energies of H, O and small molecules on Ru, Rh and Ir, derived from measurements, the mean absolute error was 0.33 eV (29% of the mean size) in rev-vdW-DF2, 0.49 (43%) in r²SCAN+rVV10, 0.33 (29%) in optB88-vdW and 0.29 (25%) in RPBE. In rev-vdW-DF2, all of them were too strong. RPBE's error is mostly that of NH₃ and two alkanes, which it binds too weakly or not at all. In rev-vdW-DF2, 7 differences between them of over 0.2 eV (0.61 on average) were 25% off, and 100% had the right sign. So rev-vdW-DF2 missed our pass mark (0.2 eV and 25%, with differences under 50% off and 85% right in sign). Trends between faces are barely tested. No measured case had a halogen, a precursor or a large ligand, or was on Mo or a compound.", "In all 26 whole reactions that were checked against tabulated enthalpies (of metal halides, carbonyls and RuO₄), all four methods put the way from the gaseous precursor to the film too far uphill, by a mean 1.6 to 1.9 eV a molecule (47% to 57% of the mean size). Their spread doesn't show this error, and how it's shared among the steps is unknown.", "A random 75 early fragments were searched again, about three times as hard and from another seed. In rev-vdW-DF2 that found a state over 0.1 eV lower (3% of a mean formation energy) in 6 of them, by at most 0.8 eV. The larger ones among them had had about 50 to 65 starts on PET-MAD, where later ones have 112."], "formation_energy_eV": {"reaction": "Pt(solid) + 6 CH4(g) → Pt(MeCp)* + 8.5 H2(g)", "rev-vdW-DF2": 5.35, "r²SCAN+rVV10": 5.93, "optB88-vdW": 5.32, "RPBE": 6.78, "range": "1.46 eV, 25% of their mean size (0.61 eV without RPBE)", "signs": "agree"}, "in_rev-vdW-DF2": {"bonded": "Pt to 3 Pt", "bonds_to_the_slab_Å": {"Pt1–Pt(s)": [2.58, 2.58, 2.58]}, "own_bonds_Å": {"Pt1–C6": 2.27, "C2–C6": 1.49, "Pt1–C7": 2.25, "C6–C7": 1.44, "Pt1–C9": 2.25, "C7–C9": 1.44, "Pt1–C11": 2.24, "C9–C11": 1.43, "Pt1–C13": 2.25, "C6–C13": 1.44, "C11–C13": 1.44}, "bader_charge_e": 0.44, "bader_charges_e": {"Pt1": 0.24, "C2": 0.04, "C6": -0.03, "C7": -0.07, "C9": -0.06, "C11": -0.06, "C13": -0.07}, "work_function_eV": {"clean": 5.95, "with_it": 4.5}, "d_band_centre_of_the_bonded_atoms_when_clean_eV": -2.18, "largest_move_of_a_slab_atom_Å": 0.06, "wavenumbers_cm-1": "30 46 48 83 91 127 157 173 276 292 333 334 525 547 608 798 802 807 843 884 896 961 1008 1010 1027 1039 1209 1217 1303 1342 1367 1368 1426 1430 1450 2934 2997 3025 3140 3143 3151 3161", "poses_and_their_eV_above_it_on_the_structures_mesh": [["Pt to 3 Pt", 0.0], ["Pt to 3 Pt; C to 1 Pt (×2)", 0.15], ["Pt to 3 Pt; C to 1 Pt (×2)", 0.22]], "structure_Å": "Pt1 0.00 0.00 2.02; C2 -1.58 2.34 3.80; H3 -1.06 3.16 3.28; H4 -1.81 2.68 4.83; H5 -2.53 2.16 3.28; C6 -0.75 1.11 3.85; C7 0.69 1.04 3.89; H8 1.36 1.90 3.84; C9 1.09 -0.34 3.95; H10 2.11 -0.71 3.96; C11 -0.10 -1.14 3.95; H12 -0.14 -2.22 3.95; C13 -1.23 -0.25 3.88; H14 -2.28 -0.55 3.84; Pt(s) -0.65 -1.54 0.04; Pt(s) -0.98 1.32 0.02; Pt(s) 1.66 0.17 0.04"}, "run_times": ["a search for a fragment's poses with the learned potential PET-MAD (90 atoms): 881 s on 16 vCPUs (Intel Xeon).", "relaxations with a learned potential, and not DFT (90 atoms): 19 s on one shared H100.", "rev-vdW-DF2 relaxation of a slab, 6 runs (76 to 90 atoms): 85 to 998 s each on 16 vCPUs (AMD EPYC, Intel Xeon).", "rev-vdW-DF2 single point on a slab, with a search for lower electronic states, 3 runs (76 to 90 atoms): 26 to 649 s each on 16 vCPUs (AMD EPYC, Intel Xeon).", "r²SCAN+rVV10 single point on a slab, with a search for lower electronic states, 2 runs (76 to 90 atoms): 201 to 545 s each on 16 vCPUs (AMD EPYC, Intel Xeon).", "optB88-vdW single point on a slab, with a search for lower electronic states, 2 runs (76 to 90 atoms): 106 to 121 s each on 16 vCPUs (AMD EPYC, Intel Xeon).", "RPBE single point on a slab, with a search for lower electronic states, 2 runs (76 to 90 atoms): 65 to 88 s each on 16 vCPUs (AMD EPYC, Intel Xeon).", "rev-vdW-DF2 force constants of an adsorbate by finite differences in the DFT code, 3 runs (90 atoms): 750 to 1,911 s each on 16 vCPUs (AMD EPYC, Intel Xeon)."]}